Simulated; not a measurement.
{"formula": "Y2IrAuGa4", "space_group": "Amm2", "property": "Mössbauer parameters", "of": {"nucleus": "197Au"}, "method": {"name": "r²SCAN", "program": "dft", "known_error": "Those of linear gold(I) were 11 to 38% too small, and those of square-planar gold(III) up to 1.9 mm/s off, most of all where the measured one is near zero."}, "notes": ["Spin–orbit coupling is left out, which can move the gradients at and beside Ir and Au. In our tests it moved some heavy elements' by next to nothing, and Bi's in Bi₂Se₃ by over half.", "The line was fitted to shifts from −1.47 to +2.45 mm/s, so one outside that range may be further off."], "values": {"sites": {"Au": {"isomer_shift_mm_per_s": null, "quadrupole_splitting_mm_per_s": 1.64, "Vzz_1e21_V_per_m2": 15.1, "asymmetry": 0.36, "Vzz_axis": "along a"}}}, "structure": {"cell": {"a": 6.683, "b": 4.364, "c": 10.183}, "sites": [["Y", "2a", 0, 0, 0], ["Y", "2b", 0.5, 0, 0.1703], ["Ir", "2a", 0, 0, 0.2875], ["Au", "2b", 0.5, 0, 0.8799], ["Ga", "4c", 0.1914, 0, 0.7135], ["Ga", "4c", 0.298, 0, 0.4532]], "relaxed_in": "r²SCAN", "starting_structure": "a calculated one from the Open Quantum Materials Database"}, "ground_state": {"method": "r²SCAN", "program": "dft", "energy_above_hull_meV_per_atom": 35, "magnetic_order": "none"}, "notes_on_the_results": {"notes": ["The parameters are for atoms at rest. Velocities are for the γ ray of 77.3 keV. The splitting has the sign of eQVzz, for the ground level's tabulated quadrupole moment Q of +547 mb (Stone, IAEA, INDC(NDS)-0833, 2021).", "At Au the isomer shift comes out as +4.43 mm/s.", "By Löwdin's projections in the DFT code, Au's d orbitals hold 9.48 electrons, and dxy + dx²−y² − (dxz + dyz)/2 − dz² is 0.00, with z along the axis of Vzz. These counts move charge from anions to cations, so they compare only between sites with like neighbours, and to about 0.03 electron. A positive imbalance makes Vzz more positive, but uneven p orbitals, which aren't counted, often outweigh it.", "The isomer shift is against a source in Pt, from the density at the nucleus by a straight line that is fitted to the measured shifts of 12 sites. It misses those by nearly a fifth of their range, so the shift isn't given as a value."]}, "run_times": {"this_property": ["r²SCAN single point with electric field gradients (8 atoms, 2,560 k-points): 2.1 min on 4 vCPUs (Intel Xeon).", "r²SCAN single point with electric field gradients on a coarser k-mesh as a check (8 atoms, 1,344 k-points): 52 s on 4 vCPUs (Intel Xeon).", "r²SCAN single point (8 atoms, 600 k-points): 36 s on 4 vCPUs (AMD EPYC).", "Together these used 14 vCPU-minutes."]}}